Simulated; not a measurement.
{"formula": "Ti6RhGa", "space_group": "Amm2", "property": "magnetic ground state among collinear orders", "method": {"name": "r²SCAN", "program": "dft", "known_error": "On metals with no moment on V to Ni or in an f shell in our tests, it told rightly whether a magnet has a net moment or is an antiferromagnet in 4 of 7, gave moments to 7 of 18 that have no magnetic order, and made weak magnets' moments several times too large. Its competing phases and elements may have used any of our builds. Put on one zero, their energies agreed within 0.13 meV per atom in nine of ten, but about one magnetic run in fifty ended in another state."}, "notes": ["The moments are spins alone, and a site's is that within a sphere whose radius is about 0.4 of its atom's shortest bond.", "A label such as Ti1 counts that element's sites, in the structure's order.", "r²SCAN can give a metal moments that are too large, or that the real one lacks, and can choose the wrong order."], "caution": "Some of these results are doubtful; see the notes after them.", "structure": {"cell": {"a": 4.502, "b": 6.265, "c": 9.224}, "sites": [["Ti", "2a", 0, 0, 0], ["Ti", "2b", 0.5, 0, 0.2328], ["Ti", "4d", 0, 0.2403, 0.7357], ["Ti", "4e", 0.5, 0.2243, 0.5064], ["Rh", "2a", 0, 0, 0.4694], ["Ga", "2b", 0.5, 0, 0.7781]], "relaxed_in": "r²SCAN", "starting_structure": "a calculated one from the Alexandria database"}, "values": {"magnetic_order": "antiferromagnetic", "kind_of_order_is_decided_in_this_method": true, "net_moment_μB_per_formula_unit": 0.0, "site_moments_μB": {"Ti1": [0.98, -0.98], "Ti2": [1.04, -1.04], "Ti3": [0.18, -0.18], "Ti4": [0.26, -0.26], "Rh": [0.06, -0.06], "Ga": [0.05, -0.05]}, "list_of_orders": [{"order": "the ground state's order (spins opposed in all of the Ti2–Ti4 pairs at 2.71 Å, all of the Ti3–Ti4 pairs at 3.09 Å and all of the Ti1–Ti2 pairs at 3.11 Å)", "energy_meV_per_magnetic_atom": -42}, {"order": "spins opposed in all of the Ti1–Ti2 pairs at 3.11 Å (0.9 μB on only 1/3 of the Ti)", "energy_meV_per_magnetic_atom": 0}, {"order": "spins opposed in all of the Ti3–Ti4 pairs at 3.09 Å (0.3 μB on only 2/3 of the Ti)", "energy_meV_per_magnetic_atom": 40}]}, "ground_state": {"method": "r²SCAN", "program": "dft", "energy_above_hull_meV_per_atom": 78}, "notes_on_the_results": {"notes": ["By their coarse meshes of k-points, the list's energies can be several meV off.", "Spins are opposed in all of the Ti1–Ti2 pairs at 3.11 Å and in none of the Ti1–Ti1 pairs at 4.50 Å. The spins form alternating (012) layers, 1.9 Å apart.", "This is the lowest state found from 26 collinear starts. The list's distances and energies, per magnetic atom, are from rougher runs with fewer k-points, on one structure close to the final one. With the two compared states relaxed and with the full k-points, this state lies 44 meV per magnetic atom below the state without moments. The atoms that count as magnetic here are 1/3 of the Ti."]}}